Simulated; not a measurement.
{"formula": "Tc2O3Br4", "space_group": "C2/m", "property": "relaxed structure and formation energy", "method": {"name": "r²SCAN+rVV10", "program": "dft", "known_error": "On layered crystals in our tests, it missed measured formation enthalpies by 0.08 eV per atom and volumes by 1.9% on average. Its competing phases and elements may have used any of our builds. Put on one zero, their energies agreed within 0.13 meV per atom in nine of ten, but about one magnetic run in fifty ended in another state."}, "notes": ["A learned potential took the relaxation's first steps, and DFT finished it. No distortion of lower symmetry was looked for, except any that an order of spins or orbitals brings, so the crystal may be unstable against one.", "The hull is built from a list of measured and predicted phases of these elements, in the same method. Most of those were relaxed by a learned potential and then loosely by DFT, which in a few left the potential's cell as it was.", "In our tests the cohesive energies of 22 transition metals missed by 0.4 eV per atom on average, and a compound carries its elements' errors in proportion.", "The density takes Tc's mass number as 98.", "The states at the Fermi level are averaged over about 0.1 eV.", "A label such as O1 counts that element's sites, in the structure's order.", "The formation energy is relative to hcp Tc, O₂ molecules and solid Br₂.", "Technetium has no stable isotope, so this crystal is radioactive.", "Without a U, r²SCAN+rVV10 can turn an insulating oxide or halide with moments into a metal.", "r²SCAN+rVV10 can give a metal moments that are too large, or that the real one lacks, and can choose the wrong order."], "structure": {"cell": {"a": 15.984, "b": 3.701, "c": 6.851, "beta": 99.81}, "sites": [["Tc", "4i", 0.0496, 0, 0.2604], ["O", "2a", 0, 0, 0], ["O", "4i", 0.4512, 0, 0.7281], ["Br", "4i", 0.1014, 0, 0.6417], ["Br", "4i", 0.1968, 0, 0.2106]], "relaxed_in": "r²SCAN+rVV10", "before_relaxation": {"source": "a guess, made by putting other elements into another crystal's structure, and relaxing or resizing it with learned potentials", "space_group": "P-1", "cell": {"a": 3.684, "b": 6.872, "c": 8.465, "alpha": 79.99, "beta": 78.12, "gamma": 90}, "sites": [["Tc", "2i", 0.043, 0.2605, 0.9091], ["O", "1a", 0, 0, 0], ["O", "2i", 0.4577, 0.728, 0.0895], ["Br", "2i", 0.0936, 0.6392, 0.8023], ["Br", "2i", 0.1788, 0.2097, 0.6225]]}}, "values": {"formation_energy_eV_per_atom": -0.998, "energy_above_hull_meV_per_atom": 18, "cohesive_energy_eV_per_atom": 4.08, "band_gap_eV": 0.0, "states_at_fermi_level_per_eV_per_atom": 0.11, "unenhanced_sommerfeld_coefficient_mJ_per_K2_per_mol_of_atoms": 0.26, "density_g_per_cm3": 4.69, "volume_Å3_per_atom": 22.19, "magnetic_order": "antiferromagnetic", "kind_of_order_is_decided_in_this_method": true, "net_moment_μB_per_formula_unit": 0.0, "dimensions_of_bonding": 2, "is_polar": false, "nearest_neighbours_Å": {"Tc–O": 1.82, "Tc–Br": 2.44}, "neighbours": {"Tc": "3 O (1 at 1.82 and 2 at 1.85 Å) and 3 Br (1 at 2.44, 1 at 2.60 and 1 at 2.61 Å) [TcO₃Br₃ octahedron, angles 84 to 98°]", "O1": "2 Tc at 1.82 Å (180° apart)", "O2": "2 Tc at 1.85 Å (175° apart)", "Br1": "2 Tc at 2.60 and 2.61 Å (96° apart)", "Br2": "1 Tc at 2.44 Å"}, "shortest_distances_of_other_pairs_Å": {"Tc–Tc": 3.65}, "lowest_mixture_of_other_formulas": [{"formula": "TcO2", "space_group": "Pbcn", "share_of_atoms": 0.5, "formation_energy_eV_per_atom": -1.719, "structure_is_by_analogy": true}, {"formula": "TcBr4", "space_group": "Pbca", "share_of_atoms": 0.278, "formation_energy_eV_per_atom": -0.566, "structure_is_from": "the Materials Project"}, {"formula": "Br2", "share_of_atoms": 0.222}], "energy_above_that_mixture_meV_per_atom": 18}, "notes_on_the_results": {"notes": ["The crystal's relaxation began in space group P-1 with 9 atoms in the primitive cell, and ended within 0.03 Å of the higher symmetry of space group C2/m.", "Through its 3 O and 3 Br, Tc shares an edge with 1 Tc, and corners with 3 Tc (Tc–O–Tc 175 to 180°).", "The strongest bonds, judged by their lengths, form layers, and the shortest contact between those is Br–Br at 3.71 Å.", "No other structure of this formula was found to lie lower.", "Its electrons could fill whole bands, but these overlap the next by at least 1.63 eV."]}, "run_times": {"relaxation_and_ground_state": ["The learned potential PET-MAD, first guess at the structure, which DFT may not use (9 atoms): 10 s on 4 vCPUs (AMD EPYC).", "r²SCAN+rVV10 single point (9 atoms, 54 k-points, spin-polarised): 9 s on 4 vCPUs (AMD EPYC).", "r²SCAN+rVV10 single point, 15 runs (light settings): from 5 s (9 atoms, 144 k-points) to 20 s (9 atoms, 144 k-points, spin-polarised) on 16 vCPUs, summing to 2.7 min.", "r²SCAN+rVV10 relaxation, 7 runs: from 23 s (9 atoms, 200 k-points, spin-polarised, 9 steps) to 58 s (9 atoms, 504 k-points, spin-polarised, 4 steps) on 16 vCPUs, summing to 4.7 min.", "r²SCAN+rVV10 single point with band energies (9 atoms, 504 k-points, bands at 558 k-points, spin-polarised): 61 s on 16 vCPUs (AMD EPYC).", "Together these used 2.3 vCPU-hours."]}}